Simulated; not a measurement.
{"formula": "K3CeY3Se8", "space_group": "R-3m", "property": "refractive index and optical absorption", "method": {"name": "r²SCAN+rVV10 by independent particles, moved to HSE06's gap, without excitons, local fields, phonons or spin–orbit coupling", "program": "dft", "known_error": "In our tests on 54 crystals with direct gaps over 1.2 eV, it missed the refractive index measured below the gap by 3% on average, while Abbe numbers were about a quarter too high, and absorption near the edge was often only half the measured."}, "notes": ["r²SCAN+rVV10 misplaces the f levels of Ce, so the transitions from or to them are unreliable.", "The onsets share the error of HSE06's gap. In our three tests on gaps that end in an empty f level, HSE06 without spin–orbit coupling lay 0 to 1.1 eV above the measured optical gap.", "The remaining notes are on the crystal's structure and ground state.", "r²SCAN leaves the 4f electron of trivalent Ce at the Fermi level, which can make an insulator a metal. A partly filled 4f shell has several states in r²SCAN, and a calculation can end in one that is up to 0.1 eV per atom above the lowest.", "The gap in r²SCAN+rVV10 is typically 20 to 30% too narrow, by our tests."], "caution": "Some of these results are doubtful; see the notes after them.", "structure": {"cell": {"a": 8.326, "c": 22.863}, "sites": [["K", "9d", 0.5, 0, 0.5], ["Ce", "3a", 0, 0, 0], ["Y", "9e", 0.5, 0, 0], ["Se", "6c", 0, 0, 0.2643], ["Se", "18h", 0.1665, 0.8335, 0.0683]], "relaxed_in": "r²SCAN+rVV10", "starting_structure": "a calculated one from the Alexandria database"}, "values": {"refractive_index_at_long_wavelengths": 2.28, "electronic_permittivity": 5.19, "refractive_index_at_589_nm": 2.5, "refractive_index_at_589_nm_by_polarisation": {"across c": 2.61, "along c": 2.26}, "birefringence_at_long_wavelengths": 0.201, "birefringence_at_589_nm": 0.351, "abbe_number": null, "onset_of_direct_absorption_at_1_per_μm_eV": 2.42, "onset_above_band_gap_eV": 0.41, "onset_of_direct_absorption_at_10_per_μm_eV": 2.61, "direct_absorption_at_589_nm_per_μm": 0.026, "efficiency_of_an_ideal_solar_cell_0.5_μm_thick_by_direct_absorption_percent": 12.8}, "ground_state": {"method": "r²SCAN+rVV10", "program": "dft", "energy_above_hull_meV_per_atom": 33, "magnetic_order": "none"}, "notes_on_the_results": {"notes": ["Every transition is moved up by 0.96 eV, which makes the least direct gap 2.08 eV, as in HSE06. The band gap in HSE06 is 2.01 eV, and without phonons nothing is absorbed between the two.", "The transition across r²SCAN+rVV10's least direct gap, at Γ, is forbidden or nearly so: its Kane energy 2|p|²/m is under 0.01 eV. The first transition at that point whose mean Kane energy is 1 eV or more lies 1.90 eV higher.", "Direct absorption that is under 1 per μm, but can still matter in a thick piece, begins at the least direct gap of 2.08 eV.", "Some polarisation reaches 1 per μm at 2.41 eV, and at 2.55 eV all of them do, a spread of 0.14 eV. By axis, it is first reached at 2.41 eV across c and 2.55 eV along c.", "Up to 9 eV, the mean ε₂, smoothed by 0.1 eV, has peaks of 2.7 at 2.9 eV, 7.6 at 4.6 eV and 7.6 at 7.3 eV.", "Light of 589 nm lies above the direct gap, so the index there is the real part of a complex one, which we haven't tested and which can change fast with the wavelength. The mean index rises by 0.4063 from 656 to 486 nm, for an Abbe number of 3.7, which doesn't count, since the crystal absorbs at or near those wavelengths.", "Sunlight (AM1.5G) offers 14.4 mA/cm² above the band gap of 2.01 eV, of which a film 500 nm thick on a mirror, with no reflection at its front, absorbs 8.2 by direct transitions. With only the radiative loss of a perfect absorber with that gap, a film's efficiency would be 12.8%.", "Spin–orbit coupling, which is left out, narrows the least direct gap by 0.19 eV, and may move the onsets by as much. The absorption at 589 nm could then be much stronger.", "The remaining notes are on the crystal's structure and ground state.", "Its Ce comes out tetravalent, with no moment, which is doubtful in a compound without N, O, F or Cl: in our tests Ce was trivalent in all 30 such compounds that had a gap and a measured structure, though most of their formulas ask for that. So the real crystal, if it exists, may have moments on Ce, and then a narrower gap or none, whatever the method's usual error."]}, "run_times": {"this_property": ["HSE06 single point with band energies (15 atoms, 50 k-points, bands at 2 k-points): 5.4 min on 16 vCPUs (Intel Xeon).", "r²SCAN+rVV10 single point with independent-particle optics (15 atoms, 50 k-points, 207 bands, k·p interpolation between the k-points): 3.0 min on 4 vCPUs (Intel Xeon).", "r²SCAN+rVV10 single point with independent-particle optics (15 atoms, 50 k-points, 1 k-point for the optics, 52 empty bands): 1.9 min on 4 vCPUs (Intel Xeon).", "Together these used 1.8 vCPU-hours."]}}